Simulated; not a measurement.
{"formula": "SbAs2", "space_group": "C2/m", "property": "optical response and colour of a metal", "method": {"name": "r²SCAN+rVV10", "program": "dft", "known_error": "In our tests on 21 metals, its reflectance near 633 nm missed the measured one by 4 percentage points in the median, but by 19 to 28 in copper, TiN and AuAl₂, and in an earlier test by 38 in VN."}, "notes": ["The spectrum is that of independent particles, without local fields or spin–orbit coupling. The free electrons' damping isn't calculated, but taken as 0.1 eV. The transitions between bands are smeared by 0.1 eV, and their lifetimes, which would smooth peaks and dips, are left out.", "A reflectance is a flat surface's at normal incidence, and the colour is that of its mirror reflection in daylight. They and ε are means over polarisations. The film is free-standing and has that mean ε, and the sunlight is AM1.5G. The sphere is far smaller than the wavelength, and a value for a range is a mean over photon energy. The dip is the lowest clear local minimum from 390 to 750 nm, and its place is only rough.", "The lowest plasmon is taken as the first energy at which ε₁ rises through zero with an ε₂ under 2, or under 5 if that zero is sharp. The strongest peak of energy loss can lie far higher. Over 8 eV ε₁ often grazes zero, so the plasmon can be many eV wide, and another zero could have counted. Its energy hasn't been tested against measurement."], "caution": "Some of these results are doubtful; see the notes after them.", "values": {"unscreened_plasma_energy_of_free_electrons_eV": 3.31, "least_unscreened_plasma_energy_over_polarisations_eV": 0.73, "polarisation_of_plasmon_and_onset": "in the direction in which the crystal conducts best", "lowest_plasmon_eV": 16.72, "interband_onset_eV": null, "reflectance_percent": {"450 nm": 41, "550 nm": 38, "633 nm": 39, "650 nm": 39}, "permittivity_at_633_nm": {"ε1": 11, "ε2": 10}, "dip_in_reflectance": {"wavelength_nm": 570, "reflectance_percent": 37}, "interband_ε2": {"0.5 eV": 9.5, "0.75 eV": 10, "1 eV": 8.6, "1.25 eV": 7.8, "1.5 eV": 8.3, "2 eV": 10, "3 eV": 14, "5 eV": 12}, "colour_CIELAB": {"L*": 68, "a*": 0, "b*": -3, "C*": 3}, "sunlight_absorbed_by_an_opaque_piece_percent": 55, "daylight_through_a_10_nm_film_percent": 35, "width_of_hyperbolic_range_eV": 0.93, "absorption_of_a_small_sphere_in_water_um2_per_um3": {"400 to 700 nm": 9.8, "700 to 1350 nm": 6.2}, "mean_interband_ε2_from_800_to_2500_nm": 8.8}, "structure": {"cell": {"a": 11.931, "b": 3.426, "c": 8.688, "beta": 112.83}, "sites": [["Sb", "4i", 0.0657, 0, 0.1761], ["As", "4i", 0.1451, 0, 0.7815], ["As", "4i", 0.3875, 0, 0.431]], "relaxed_in": "r²SCAN+rVV10", "starting_structure": "a calculated one from the Alexandria database"}, "ground_state": {"method": "r²SCAN+rVV10", "program": "dft", "energy_above_hull_meV_per_atom": 91, "magnetic_order": "none"}, "notes_on_the_results": {"notes": ["The free electrons' plasma energy is 3.31 eV (5.6 along b, 1.0 at 17° from c and 0.7 at 40° from a). The plasmon is given for light polarised in the direction in which the crystal conducts best. That polarisation's ε₁ first rises through zero at 1.66 eV, but with an ε₂ of 8.5 that is too damped to count as a plasmon. The lowest zero that is sharp, or has little loss, is the plasmon at 16.72 eV.", "Up to 8 eV, the mean ε₂ of the transitions between bands has local peaks of 10 at 0.7 eV and 19 at 3.8 eV. For light polarised in the direction in which the crystal conducts best, the ε₂ of the transitions between bands is already over 1 at 0.3 eV, the lowest energy that is looked at, so no onset is given. A clear window, in which it stays under 1 just above the plasmon, is looked for only where the plasmon lies under 5 eV.", "At 633 nm, by axis, ε is 2.1 + 7.7i along b, 12 + 10i at 3° from a and 17 + 13i nearly perpendicular to the ab plane. Depending on the polarisation, the reflectance runs from 33 to 44%, a contrast of 11 points.", "The absorption of a small sphere of it in water has no strong, clear peak between 0.5 and 5 eV, but rises to 46 μm² per μm³ by 5 eV. The sphere's plasmon needs ε₁ near −3.5 and a small ε₂.", "From 0.3 eV, the lowest energy that is looked at, to 1.23 eV the crystal is hyperbolic: ε₁ is negative for one polarisation and positive for another, and in both larger in size than ε₂. The loss matters least at 0.56 eV, where ε is −83 + 30i along b and 19 + 4.1i at 43° from c. Its upper end is set by the negative ε₁, and just beyond it ε is −8.3 + 8.5i along b.", "Local fields would change ε most for light polarised perpendicular to its layers. Its free electrons move almost only along one direction. Such a metal often opens a gap by a Peierls distortion, which needs a larger cell or less symmetry than the relaxation allows.", "The remaining notes are on the crystal's structure and ground state.", "Another structure of this formula, one from Alexandria in space group C2/m too but with its atoms arranged differently, lies 48 meV per atom below the crystal."]}, "run_times": {"this_property": ["r²SCAN+rVV10 single point with independent-particle optics (6 atoms, 400 k-points, 92 bands, k·p interpolation between the k-points): 1.9 min on 4 vCPUs (Intel Xeon)."]}}